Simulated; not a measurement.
{"formula": "Nd2Zr2O7", "space_group": "Fd-3m", "property": "the electronic and static permittivities, Born charges and optical vibrations at Γ", "method": {"name": "the dielectric response, starting from the crystal as relaxed in LDA", "program": "our DFT code", "run_in": "LDA", "as_run": ["Our DFT code calculated the response to a field and the vibrations at Γ by perturbation theory in LDA, for the relaxed crystal."], "by_quantity": ["birefringence: LDA, of the electrons alone, at long wavelengths; in size", "refractive index: LDA, of the electrons alone, at long wavelengths"], "in_general": "Perturbation theory gives the electronic permittivity and, except in most magnets, the Born charges. Where it can't take the ground state's functional, another stands in. Harmonic vibrations give the ions' part. Against measurements, r²SCAN's electronic permittivity was typically 5% off (HSE06's 2%), at worst 31% high or 66% low, and the top frequency 3%. Across 120 crystals, r²SCAN's static permittivity was typically 4% off below 20, and 21% above. Our DFT code gives the electrons' response and force constants. A repeat uses VASP. Our own scripts take slopes where runs give only forces or Berry phases, impose symmetry and sum rules, find the modes, and apply Gonze and Lee's formulas.", "caveats": ["Our PAW files hold the 4f electrons of Nd in the core, as those of a trivalent ion, so its 4f moments and levels are left out unless a method treats that shell by name."]}, "notes": ["Our DFT code calculated the response to a field and the vibrations at Γ by perturbation theory in LDA, for the relaxed crystal."], "structure": {"origin_choice": 2, "cell": {"a": 10.56}, "sites": [["Nd", "16c", 0, 0, 0], ["Zr", "16d", 0.5, 0.5, 0.5], ["O", "8a", 0.125, 0.125, 0.125], ["O", "48f", 0.4141, 0.125, 0.125]], "relaxed_in": "LDA", "starting_structure": "a measured one from the Crystallography Open Database"}, "values": {"electronic_permittivity": 4.88, "static_permittivity": 30.6, "refractive_index": 2.208, "birefringence": 0, "lowest_optical_vibration_at_Γ_in_cm⁻¹": 55, "highest_vibration_at_Γ_without_the_longitudinal_shift_in_cm⁻¹": 758, "highest_vibration_at_Γ_with_the_longitudinal_shift_in_cm⁻¹": 758}, "notes_on_the_results": {"notes": ["Electronic permittivity ε∞, with the ions held: 4.88. Well below the gap and above the vibrations, the mean gives a refractive index of 2.208.", "Born charges in e, as means over directions: Nd +4.12, Zr +5.69 (principal values +4.90, +6.08 and +6.08), O1 −2.82, O2 −2.80 (principal values −3.96, −2.50 and −1.95).", "Static permittivity, with the ions free and the cell held: 30.6. Of the 25.7 that the ions add to the mean, 8.62 comes from the vibration at 193 cm⁻¹ (kinetic energy 45% Zr, 42% O and 13% Nd), 7.86 from that at 127 cm⁻¹ (85% Nd and 13% O) and 7.36 from that at 341 cm⁻¹ (51% Zr and 40% O). The lowest vibration that adds 0.1 or more is at 96 cm⁻¹ (53% Zr, 36% Nd and 11% O), and adds 0.83. The polar vibrations' mean frequency, weighted by what each adds and taken over inverse squares, is 171 cm⁻¹.", "Optical vibrations at Γ, without the longitudinal shift, run from 55 to 758 cm⁻¹, and number 63. The lowest one's kinetic energy is 99% Nd, and the highest one's 100% O. With the field that a long polar wave brings, the polar vibrations reach 672 cm⁻¹ at most, so the highest frequency is still the 758 of one that isn't polar."]}, "run_times": {"this_calculation": ["Our DFT code, LDA DFPT Γ-point phonons, permittivity and Born charges with their ground state (22 atoms, 3×3×3 k-mesh, 4×4×4 k-mesh for the field's response in a reduced basis): 3.4 min on 16 vCPUs (AMD EPYC)."]}}